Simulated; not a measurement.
{"formula": "InTiSe2", "space_group": "R3m", "property": "optical response and colour of a metal", "method": {"name": "r²SCAN", "program": "dft", "known_error": "In our tests on 21 metals, its reflectance near 633 nm missed the measured one by 4 percentage points in the median, but by 19 to 28 in copper, TiN and AuAl₂, and in an earlier test by 38 in VN."}, "notes": ["The spectrum is that of independent particles, without local fields or spin–orbit coupling. The free electrons' damping isn't calculated, but taken as 0.1 eV. The transitions between bands are smeared by 0.1 eV, and their lifetimes, which would smooth peaks and dips, are left out.", "A reflectance is a flat surface's at normal incidence, and the colour is that of its mirror reflection in daylight. They and ε are means over polarisations. The film is free-standing and has that mean ε, and the sunlight is AM1.5G. The sphere is far smaller than the wavelength, and a value for a range is a mean over photon energy. The dip is the lowest clear local minimum from 390 to 750 nm, and its place is only rough.", "The lowest plasmon is taken as the first energy at which ε₁ rises through zero with an ε₂ under 2, or under 5 if that zero is sharp. The strongest peak of energy loss can lie far higher."], "values": {"unscreened_plasma_energy_of_free_electrons_eV": 3.38, "least_unscreened_plasma_energy_over_polarisations_eV": 1.61, "polarisation_of_plasmon_and_onset": "across c", "lowest_plasmon_eV": 7.42, "interband_onset_eV": null, "reflectance_percent": {"450 nm": 34, "550 nm": 34, "633 nm": 39, "650 nm": 43}, "permittivity_at_633_nm": {"ε1": 1.4, "ε2": 7.3}, "dip_in_reflectance": {"wavelength_nm": 470, "reflectance_percent": 33}, "interband_ε2": {"0.5 eV": 22, "0.75 eV": 35, "1 eV": 28, "1.25 eV": 17, "1.5 eV": 12, "2 eV": 7.0, "3 eV": 8.7, "5 eV": 9.4}, "colour_CIELAB": {"L*": 65, "a*": 3, "b*": 1, "C*": 4}, "sunlight_absorbed_by_an_opaque_piece_percent": 53, "daylight_through_a_10_nm_film_percent": 49, "width_of_hyperbolic_range_eV": 0.0, "absorption_of_a_small_sphere_in_water_um2_per_um3": {"400 to 700 nm": 17, "700 to 1350 nm": 7.3}, "mean_interband_ε2_from_800_to_2500_nm": 24}, "structure": {"cell": {"a": 3.553, "c": 25.683}, "sites": [["In", "3a", 0, 0, 0], ["Ti", "3a", 0, 0, 0.1636], ["Se", "3a", 0, 0, 0.5567], ["Se", "3a", 0, 0, 0.7702]], "relaxed_in": "r²SCAN", "starting_structure": "a calculated one from the Alexandria database"}, "ground_state": {"method": "r²SCAN", "program": "dft", "energy_above_hull_meV_per_atom": 61, "magnetic_order": "none"}, "notes_on_the_results": {"notes": ["The free electrons' plasma energy is 3.38 eV (4.0 across c and 1.6 along c). The plasmon is given for light polarised across c, where the crystal conducts best. That polarisation's ε₁ first rises through zero at 0.60 eV, but with an ε₂ of 45 that is too damped to count as a plasmon. The lowest zero that is sharp, or has little loss, is the plasmon at 7.42 eV. By axis, the lowest plasmons are: 7.42 eV (a zero at 0.60 eV is too damped) across c and none under 8 eV (a zero at 0.25 eV is too damped) along c.", "Up to 8 eV, the mean ε₂ of the transitions between bands has local peaks of 35 at 0.7 eV and 15 at 3.7 eV. For light polarised across c, the ε₂ of the transitions between bands is already over 1 at 0.3 eV, the lowest energy that is looked at, so no onset is given. A clear window, in which it stays under 1 just above the plasmon, is looked for only where the plasmon lies under 5 eV.", "At 633 nm, by axis, ε is −1.9 + 7.6i across c and 7.9 + 6.5i along c. Depending on the polarisation, it reflects 44% across c and 30% along c, a contrast of 14 points.", "Between 0.5 and 5 eV, a small sphere of it in water absorbs with its most prominent peak at 1.96 eV, where its cross-section for each volume is 20 μm² per μm³ and ε is −1.9 + 7.6i for the polarisation that absorbs most. By 5 eV that cross-section has risen further, to 64. The sphere's plasmon needs ε₁ near −3.5 and a small ε₂.", "From 0.64 eV to 2.05 eV, ε₁ is negative for one polarisation and positive for another, and that is the widest of several such stretches. But to count as hyperbolic it has to be larger in size than ε₂ in both, and no such range is 0.05 eV wide. Within that stretch it comes nearest at 1.24 eV, where ε is −14 + 20i across c and 13 + 13i along c."]}, "run_times": {"this_property": ["r²SCAN single point with independent-particle optics (4 atoms, 722 k-points, 361-point k-mesh for the optics, 62 bands, k·p interpolation between the k-points): 46 s on 4 vCPUs (Intel Xeon)."]}}